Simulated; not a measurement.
{"formula": "CsPbBr2Cl", "space_group": "Cmcm", "property": "band gap", "method": {"name": "HSE06, without phonons or spin–orbit coupling, but for the values that name the coupling", "program": "dft", "known_error": "In our tests on 56 compounds of Tl, Pb or Bi, HSE06 without spin–orbit coupling missed the measured gap by 0.5 eV on average, and was usually too wide."}, "notes": ["HSE06's band edges were sought on its k-mesh, at points where the ground state's bands lie at or near their edges, and where its own levels pointed to a narrower gap. So a place that symmetry doesn't fix is usually taken from those bands, and is only rough.", "The change that spin–orbit coupling makes to the gap is from HSE06 made self-consistent with it.", "If this is a halide perovskite, its gap with the coupling is far too narrow: in our tests by 0.5 eV with germanium, and in static cubic cells by 1.1 to 2.1 with tin and 1.5 with lead.", "Coordinates of k are in the reciprocal axes of the conventional cell."], "values": {"band_gap_eV": 3.84, "gap_type": "indirect", "valence_top_at": "near k = (0.28, 0, 0)", "conduction_bottom_at": "zone-boundary point k = (0, 1, 0)", "least_direct_gap_eV": 3.93, "least_direct_gap_at": "zone-boundary point k = (0, 1, 0)", "band_gap_with_spin_orbit_eV": 3.06, "least_direct_gap_with_spin_orbit_eV": 3.15}, "measured": ["Measured on CsPbBr2Cl (phase not stated): band gap 2.57 eV (polycrystal).", "Measured on CsPbBr2Cl (alloy, Pnma): band gap 2.59 eV."], "structure": {"cell": {"a": 4.452, "b": 14.81, "c": 10.977}, "sites": [["Cs", "4c", 0, 0.2627, 0.25], ["Pb", "4a", 0, 0, 0], ["Br", "8f", 0, 0.3648, 0.551], ["Cl", "4c", 0, 0.9418, 0.25]], "relaxed_in": "r²SCAN+rVV10", "starting_structure": "a calculated one, made by putting other elements into a structure from the Materials Project or the Crystallography Open Database and relaxing it with the learned potential PET-OMat"}, "ground_state": {"method": "r²SCAN+rVV10", "program": "dft", "energy_above_hull_meV_per_atom": 12, "band_gap_eV": 3.38, "band_gap_with_spin_orbit_eV": 2.61, "magnetic_order": "none"}, "run_times": {"this_property": ["HSE06 single point with band energies, 2 runs (10 atoms): 6 s (12 k-points, bands at 1 k-point) and 15 s (20 k-points, bands at 8 k-points) on 16 vCPUs (AMD EPYC).", "HSE06+SOC single point with band energies (10 atoms, 12 k-points, bands at 1 k-point): 28 s on 16 vCPUs (AMD EPYC).", "Together these used 13 vCPU-minutes."]}}